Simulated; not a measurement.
{"formula": "Cs2MnFe(CN)6", "space_group": "Fm-3m", "property": "infrared spectrum", "method": {"name": "r²SCAN, from the harmonic vibrations at Γ and the Born charges, with those charges from Berry phases, and with the electronic permittivity in HSE06", "program": "dft", "known_error": "In our tests of r²SCAN on 200 measured infrared and Raman lines of 41 crystals, half of the frequencies were within 1.6% and nine in ten within 7%, soft ones worst, but no intensity was compared with a measurement; none of those tests was on a magnet."}, "notes": ["In our tests HSE06's electronic permittivity was 5% below the measured one in MnO, and 7 to 25% below PBEsol+U's in four oxides.", "Only a few kinds of bond are examined in naming a mode's motion, so it may also stretch others.", "The lines are at their harmonic, transverse frequencies, and a negative one is imaginary. Stability away from Γ wasn't calculated. Intensities are areas, averaged over directions and for a mole of the formula as it's written. A relative one has the largest as 100, and is null where symmetry forbids the line. Only the main shares of the kinetic energy are given.", "The remaining notes are on the crystal's structure and ground state.", "r²SCAN can choose the wrong magnetic order, or give one to a crystal that really has none."], "caution": "Some of these results are doubtful; see the notes after them.", "structure": {"cell": {"a": 10.488}, "sites": [["Cs", "8c", 0.25, 0.25, 0.25], ["Mn", "4a", 0, 0, 0], ["Fe", "4b", 0.5, 0.5, 0.5], ["C", "24e", 0.3211, 0, 0], ["N", "24e", 0.2096, 0, 0]], "relaxed_in": "r²SCAN", "starting_structure": "a calculated one from the Materials Project"}, "values": {"infrared_active_lines": 6, "strongest_line_cm-1": null, "as_calculated_for_the_unstable_structure": {"strongest_line_cm-1": 2110, "its_intensity_km_per_mol": 4645, "total_intensity_km_per_mol": 6172, "highest_polar_longitudinal_frequency_cm-1": 2133, "lines": [{"frequency_cm-1": -36, "symmetry": "T1g", "relative_intensity": null, "raman_active": false, "kinetic_energy": "N 77%, C 23%", "motion": "shifts CN groups"}, {"frequency_cm-1": 35, "symmetry": "T2g", "relative_intensity": null, "raman_active": true, "kinetic_energy": "Cs 100%"}, {"frequency_cm-1": 40, "symmetry": "T1u", "relative_intensity": 4, "raman_active": false, "kinetic_energy": "Cs 50%, N 17%"}, {"frequency_cm-1": 124, "symmetry": "T2u", "relative_intensity": null, "raman_active": false, "kinetic_energy": "N 88%", "motion": "shifts CN groups"}, {"frequency_cm-1": 175, "symmetry": "T1u", "relative_intensity": 18, "raman_active": false, "kinetic_energy": "Mn 66%, N 27%"}, {"frequency_cm-1": 204, "symmetry": "T2g", "relative_intensity": null, "raman_active": true, "kinetic_energy": "N 89%", "motion": "shifts CN groups"}, {"frequency_cm-1": 210, "symmetry": "T1u", "relative_intensity": 0, "raman_active": false, "kinetic_energy": "N 50%, Fe 31%"}, {"frequency_cm-1": 354, "symmetry": "T1g", "relative_intensity": null, "raman_active": false, "kinetic_energy": "C 77%, N 23%", "motion": "turns CN groups"}, {"frequency_cm-1": 463, "symmetry": "Eg", "relative_intensity": null, "raman_active": true, "kinetic_energy": "N 56%, C 44%", "motion": "shifts CN groups"}, {"frequency_cm-1": 472, "symmetry": "T1u", "relative_intensity": 2, "raman_active": false, "kinetic_energy": "C 54%, N 36%", "motion": "shifts CN groups"}, {"frequency_cm-1": 495, "symmetry": "A1g", "relative_intensity": null, "raman_active": true, "kinetic_energy": "N 56%, C 44%", "motion": "shifts CN groups"}, {"frequency_cm-1": 499, "symmetry": "T2u", "relative_intensity": null, "raman_active": false, "kinetic_energy": "C 88%", "motion": "turns CN groups"}, {"frequency_cm-1": 536, "symmetry": "T2g", "relative_intensity": null, "raman_active": true, "kinetic_energy": "C 90%", "motion": "turns CN groups"}, {"frequency_cm-1": 624, "symmetry": "T1u", "relative_intensity": 9, "raman_active": false, "kinetic_energy": "C 53%, Fe 38%"}, {"frequency_cm-1": 2110, "symmetry": "T1u", "relative_intensity": 100, "raman_active": false, "kinetic_energy": "C 54%, N 46%", "motion": "stretches C–N"}, {"frequency_cm-1": 2122, "symmetry": "Eg", "relative_intensity": null, "raman_active": true, "kinetic_energy": "C 56%, N 44%", "motion": "stretches C–N"}, {"frequency_cm-1": 2183, "symmetry": "A1g", "relative_intensity": null, "raman_active": true, "kinetic_energy": "C 56%, N 44%", "motion": "stretches C–N"}]}}, "ground_state": {"method": "r²SCAN", "program": "dft", "energy_above_hull_meV_per_atom": 0, "magnetic_order": "ferromagnetic"}, "notes_on_the_results": {"notes": ["By symmetry, the optical modes are 2A1g + 2Eg + 3T2g, seen in Raman spectra alone; 6T1u, seen in infrared spectra alone; and 2T1g + 2T2u, seen in neither.", "No line or strength counts as a value, since the structure is unstable.", "The Born charges, as means over directions and each element's atoms, are 1.29 for Cs, 2.93 for Mn, −2.71 for Fe, 0.87 for C and −1.34 for N. A line's dipole needn't follow from the mean Born charges, since their principal values run from 0.26 to 2.09 for C and from −2.49 to −0.76 for N. A flat surface's strongest phonon polariton, at which the permittivity is −1, lies at 2127 cm⁻¹.", "An imaginary frequency means that in r²SCAN the crystal would distort along that vibration. Moving the atoms along the vibration at 36i cm⁻¹ would lower the space group to I4/m, R-3 or C2/m, or further, depending on how its components are combined.", "The remaining notes are on the crystal's structure and ground state.", "The spins lie 7.4 Å or more apart and hardly couple, so they would be paramagnetic at all but the lowest temperatures.", "Without a U, the gap in r²SCAN of a compound with moments on an open d shell can be several times too narrow."]}, "run_times": {"this_property": ["r²SCAN finite-difference Γ-point phonons with their ground state (16 atoms, 3×3×3 k-mesh, spin-polarised): 87 s on 16 vCPUs (Intel Xeon).", "r²SCAN single point with Berry-phase polarisation, 10 runs (16 atoms, 3×3×3 k-mesh, spin-polarised): 10 to 27 s each on 4 vCPUs, summing to 2.7 min.", "HSE06 single point (16 atoms, 2×2×2 k-mesh, spin-polarised): 9 s on 16 vCPUs (AMD EPYC).", "HSE06 DFPT permittivity and Born charges with their ground state (16 atoms, 2×2×2 k-mesh, further k-points of its own for the field's response, spin-polarised): 59 s on 16 vCPUs (AMD EPYC).", "Together these used 52 vCPU-minutes."]}}